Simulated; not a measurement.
{"material": "amorphous Si₀.₆Zr₀.₄O₁.₇₁N₀.₁₉ on GaN", "family": "amorphous insulators on GaN and silicon carbide", "design": {"channel": "GaN", "host": "Si", "guest": "Zr", "share": 0.4, "nitrogen": 0.1}, "what": "one periodic stack of amorphous Si₀.₆Zr₀.₄O₁.₇₁N₀.₁₉ and GaN(0001), with two interfaces", "formula": "Ga120Zr16H18N128O77Si24", "method": "Quenched from the melt with the learned potential PET-MAD, and partly relaxed in r²SCAN with the channel's inner planes held. The barriers use this stack's line-up, HSE06 edges for the channel, and dielectric-dependent PBE0 edges for the vibrating glass. The channel is two mirrored halves, whose backs are capped with hydrogen and face each other across a gap.", "check_against_measurements": {"summary": "Barriers for holes were compared with 18 photoemission values from three groups, mostly of simple oxides on GaN. A change of insulator within one group's values was 0.63 eV off, against 1.03 eV for predicting no change, but among the metal oxides alone it was hardly better than predicting no change. Barriers for electrons failed the same check (1.6 eV off, no better than no change), and oxynitrides, the interface's own dipole and the other properties are unchecked.", "properties": {"barrier for holes": {"bar": "missed, with an error in a change of 0.63 eV, where 0.5 was allowed and predicting no change gives 1.03", "least_change_taken_as_resolved": "0.65 eV"}}, "failed": {"barrier for electrons": "an error in a change of 1.63 eV, against a bar of 0.50 and 1.60 for predicting no change"}}, "known_limit": "Against 12 measured cases on GaN and SiC, ten of this method's conduction edges were within about 0.8 eV, as often high as low. MgO's was about 3 eV too low, and that of an oxide of Al and Ti 1.5 eV too high. So a change in the barrier for electrons between insulators was no better than predicting none.", "caveats": ["By our own rule, a cell is partly crystallised if its cations' strongest Bragg peak is over half a perfect crystal's. Glassy ones have 0.15 to 0.4 of it, and some lie between.", "The hybrid's gaps of these glasses can miss those of real films by about 2 eV either way. Silica's is 9.9 eV against a measured 8.9 (Afanas'ev and Stesmans, 2000), and MgO's barriers on GaN are 2.3 eV for holes and 0.1 for electrons, against a measured 1.2 and 2.8 (Supardan and colleagues, 2019)."], "against_photoemission": "This very pair wasn't compared. In the check's SiO₂ on GaN, the barrier for holes is within 0.1 eV of the median of 2 series of measurements (whose values span 1.2 eV). Nitrogen moves the valence edge, and this design may miss by another amount.", "quench_ps": 13.8, "partly_crystallised": false, "strongest_bragg_peak_of_the_cations": 0.185, "barriers_ev": {"electrons": 2.504, "holes": 0.977}, "r2scan_gap_at_one_k_point_ev": 0.939, "largest_force_left_ev_angstrom": 0.137, "structure_from_learned_potential": {"lattice_angstrom": [[9.567, 5.524, 0.0], [-9.567, 5.524, 0.0], [0.0, 0.0, 47.702]], "sites_fractional": [["Ga", 0.9988, 0.4978, 0.5885], ["Ga", 0.1633, 0.8265, 0.5918], ["Ga", 0.0029, 0.9969, 0.589], ["Ga", 0.1651, 0.3354, 0.5869], ["Ga", 0.3309, 0.662, 0.5876], ["Ga", 0.3284, 0.1719, 0.5909], ["Ga", 0.5002, 0.4988, 0.5872], ["Ga", 0.6652, 0.8309, 0.5817], ["Ga", 0.4997, 0.9993, 0.5893], ["Ga", 0.6641, 0.3307, 0.5889], ["Ga", 0.8363, 0.6663, 0.5887], ["Ga", 0.8309, 0.1672, 0.5901], ["N", 0.1644, 0.6639, 0.5743], ["N", 0.33, 0.0006, 0.5781], ["N", 0.1628, 0.1666, 0.5745], ["N", 0.3341, 0.4987, 0.5738], ["N", 0.4979, 0.8314, 0.5747], ["N", 0.4985, 0.3304, 0.575], ["N", 0.6697, 0.6671, 0.5739], ["N", 0.8337, 0.0005, 0.5764], ["N", 0.6662, 0.1649, 0.5749], ["N", 0.832, 0.4961, 0.575], ["N", 0.0025, 0.8311, 0.5749], ["N", 0.9958, 0.3306, 0.5748], ["Ga", 0.1656, 0.6666, 0.534], ["Ga", 0.3317, 0.9999, 0.5356], ["Ga", 0.1668, 0.1666, 0.534], ["Ga", 0.3334, 0.4999, 0.5334], ["Ga", 0.498, 0.8332, 0.5332], ["Ga", 0.4996, 0.3319, 0.5342], ["Ga", 0.6675, 0.6652, 0.5329], ["Ga", 0.8357, 0.0024, 0.5338], ["Ga", 0.667, 0.1669, 0.5342], ["Ga", 0.8333, 0.4991, 0.5342], ["Ga", 0.0011, 0.8327, 0.5344], ["Ga", 0.9994, 0.3334, 0.5339], ["N", 0.0, 0.5, 0.5203], ["N", 0.1667, 0.8333, 0.5203], ["N", 0.0, 0.0, 0.5203], ["N", 0.1667, 0.3333, 0.5203], ["N", 0.3333, 0.6667, 0.5203], ["N", 0.3333, 0.1667, 0.5203], ["N", 0.5, 0.5, 0.5203], ["N", 0.6667, 0.8333, 0.5203], ["N", 0.5, 0.0, 0.5203], ["N", 0.6667, 0.3333, 0.5203], ["N", 0.8333, 0.6667, 0.5203], ["N", 0.8333, 0.1667, 0.5203], ["Ga", 0.0, 0.5, 0.4793], ["Ga", 0.1667, 0.8333, 0.4793], ["Ga", 0.0, 0.0, 0.4793], ["Ga", 0.1667, 0.3333, 0.4793], ["Ga", 0.3333, 0.6667, 0.4793], ["Ga", 0.3333, 0.1667, 0.4793], ["Ga", 0.5, 0.5, 0.4793], ["Ga", 0.6667, 0.8333, 0.4793], ["Ga", 0.5, 0.0, 0.4793], ["Ga", 0.6667, 0.3333, 0.4793], ["Ga", 0.8333, 0.6667, 0.4793], ["Ga", 0.8333, 0.1667, 0.4793], ["N", 0.1667, 0.6667, 0.4659], ["N", 0.3333, 1.0, 0.4659], ["N", 0.1667, 0.1667, 0.4659], ["N", 0.3333, 0.5, 0.4659], ["N", 0.5, 0.8333, 0.4659], ["N", 0.5, 0.3333, 0.4659], ["N", 0.6667, 0.6667, 0.4659], ["N", 0.8333, 1.0, 0.4659], ["N", 0.6667, 0.1667, 0.4659], ["N", 0.8333, 0.5, 0.4659], ["N", 0.0, 0.8333, 0.4659], ["N", 1.0, 0.3333, 0.4659], ["Ga", 0.1667, 0.6667, 0.4248], ["Ga", 0.3333, 1.0, 0.4248], ["Ga", 0.1667, 0.1667, 0.4248], ["Ga", 0.3333, 0.5, 0.4248], ["Ga", 0.5, 0.8333, 0.4248], ["Ga", 0.5, 0.3333, 0.4248], ["Ga", 0.6667, 0.6667, 0.4248], ["Ga", 0.8333, 1.0, 0.4248], ["Ga", 0.6667, 0.1667, 0.4248], ["Ga", 0.8333, 0.5, 0.4248], ["Ga", 0.0, 0.8333, 0.4248], ["Ga", 1.0, 0.3333, 0.4248], ["N", 0.0, 0.5, 0.4114], ["N", 0.1667, 0.8333, 0.4114], ["N", 0.0, 0.0, 0.4114], ["N", 0.1667, 0.3333, 0.4114], ["N", 0.3333, 0.6667, 0.4114], ["N", 0.3333, 0.1667, 0.4114], ["N", 0.5, 0.5, 0.4114], ["N", 0.6667, 0.8333, 0.4114], ["N", 0.5, 0.0, 0.4114], ["N", 0.6667, 0.3333, 0.4114], ["N", 0.8333, 0.6667, 0.4114], ["N", 0.8333, 0.1667, 0.4114], ["Ga", 0.0, 0.5, 0.3704], ["Ga", 0.1667, 0.8333, 0.3704], ["Ga", 0.0, 0.0, 0.3704], ["Ga", 0.1667, 0.3333, 0.3704], ["Ga", 0.3333, 0.6667, 0.3704], ["Ga", 0.3333, 0.1667, 0.3704], ["Ga", 0.5, 0.5, 0.3704], ["Ga", 0.6667, 0.8333, 0.3704], ["Ga", 0.5, 0.0, 0.3704], ["Ga", 0.6667, 0.3333, 0.3704], ["Ga", 0.8333, 0.6667, 0.3704], ["Ga", 0.8333, 0.1667, 0.3704], ["N", 0.1667, 0.6667, 0.357], ["N", 0.3333, 1.0, 0.357], ["N", 0.1667, 0.1667, 0.357], ["N", 0.3333, 0.5, 0.357], ["N", 0.5, 0.8333, 0.357], ["N", 0.5, 0.3333, 0.357], ["N", 0.6667, 0.6667, 0.357], ["N", 0.8333, 1.0, 0.357], ["N", 0.6667, 0.1667, 0.357], ["N", 0.8333, 0.5, 0.357], ["N", 0.0, 0.8333, 0.357], ["N", 1.0, 0.3333, 0.357], ["H", 0.3333, 1.0, 0.3356], ["H", 0.1667, 0.1667, 0.3356], ["H", 0.3333, 0.5, 0.3356], ["H", 0.5, 0.8333, 0.3356], ["H", 0.6667, 0.6667, 0.3356], ["H", 0.6667, 0.1667, 0.3356], ["H", 0.8333, 0.5, 0.3356], ["H", 0.0, 0.8333, 0.3356], ["H", 1.0, 0.3333, 0.3356], ["Ga", 0.9964, 0.4964, 0.9995], ["Ga", 0.167, 0.8365, 0.0068], ["Ga", 0.0017, 0.0083, 0.9986], ["Ga", 0.1725, 0.3493, 0.002], ["Ga", 0.3233, 0.648, 0.0021], ["Ga", 0.3304, 0.166, 0.9992], ["Ga", 0.5017, 0.4969, 0.9997], ["Ga", 0.6665, 0.8277, 0.001], ["Ga", 0.498, 0.9955, 0.0018], ["Ga", 0.6645, 0.3261, 0.9964], ["Ga", 0.8367, 0.6656, 0.999], ["Ga", 0.83, 0.1638, 0.0001], ["N", 0.1636, 0.6662, 0.0134], ["N", 0.3334, 0.0014, 0.0147], ["N", 0.167, 0.1752, 0.0132], ["N", 0.3423, 0.4983, 0.0171], ["N", 0.4941, 0.8221, 0.0125], ["N", 0.5013, 0.3296, 0.0119], ["N", 0.6709, 0.6642, 0.0131], ["N", 0.829, 0.9962, 0.0137], ["N", 0.6638, 0.1635, 0.0134], ["N", 0.8295, 0.495, 0.0125], ["N", 0.0001, 0.8379, 0.0131], ["N", 0.9968, 0.332, 0.0133], ["Ga", 0.166, 0.6653, 0.0553], ["Ga", 0.3347, 0.0021, 0.0555], ["Ga", 0.167, 0.1679, 0.0541], ["Ga", 0.3348, 0.4992, 0.0563], ["Ga", 0.4998, 0.8317, 0.0543], ["Ga", 0.5008, 0.333, 0.0534], ["Ga", 0.667, 0.6659, 0.0542], ["Ga", 0.833, 0.9997, 0.0543], ["Ga", 0.667, 0.1677, 0.0542], ["Ga", 0.8317, 0.4985, 0.0536], ["Ga", 0.9979, 0.834, 0.0547], ["Ga", 0.9993, 0.3327, 0.0545], ["N", 0.0, 0.5, 0.0679], ["N", 0.1667, 0.8333, 0.0679], ["N", 0.0, 0.0, 0.0679], ["N", 0.1667, 0.3333, 0.0679], ["N", 0.3333, 0.6667, 0.0679], ["N", 0.3333, 0.1667, 0.0679], ["N", 0.5, 0.5, 0.0679], ["N", 0.6667, 0.8333, 0.0679], ["N", 0.5, 0.0, 0.0679], ["N", 0.6667, 0.3333, 0.0679], ["N", 0.8333, 0.6667, 0.0679], ["N", 0.8333, 0.1667, 0.0679], ["Ga", 0.0, 0.5, 0.1089], ["Ga", 0.1667, 0.8333, 0.1089], ["Ga", 0.0, 0.0, 0.1089], ["Ga", 0.1667, 0.3333, 0.1089], ["Ga", 0.3333, 0.6667, 0.1089], ["Ga", 0.3333, 0.1667, 0.1089], ["Ga", 0.5, 0.5, 0.1089], ["Ga", 0.6667, 0.8333, 0.1089], ["Ga", 0.5, 0.0, 0.1089], ["Ga", 0.6667, 0.3333, 0.1089], ["Ga", 0.8333, 0.6667, 0.1089], ["Ga", 0.8333, 0.1667, 0.1089], ["N", 0.1667, 0.6667, 0.1223], ["N", 0.3333, 1.0, 0.1223], ["N", 0.1667, 0.1667, 0.1223], ["N", 0.3333, 0.5, 0.1223], ["N", 0.5, 0.8333, 0.1223], ["N", 0.5, 0.3333, 0.1223], ["N", 0.6667, 0.6667, 0.1223], ["N", 0.8333, 1.0, 0.1223], ["N", 0.6667, 0.1667, 0.1223], ["N", 0.8333, 0.5, 0.1223], ["N", 0.0, 0.8333, 0.1223], ["N", 1.0, 0.3333, 0.1223], ["Ga", 0.1667, 0.6667, 0.1633], ["Ga", 0.3333, 1.0, 0.1633], ["Ga", 0.1667, 0.1667, 0.1633], ["Ga", 0.3333, 0.5, 0.1633], ["Ga", 0.5, 0.8333, 0.1633], ["Ga", 0.5, 0.3333, 0.1633], ["Ga", 0.6667, 0.6667, 0.1633], ["Ga", 0.8333, 1.0, 0.1633], ["Ga", 0.6667, 0.1667, 0.1633], ["Ga", 0.8333, 0.5, 0.1633], ["Ga", 0.0, 0.8333, 0.1633], ["Ga", 1.0, 0.3333, 0.1633], ["N", 0.0, 0.5, 0.1768], ["N", 0.1667, 0.8333, 0.1768], ["N", 0.0, 0.0, 0.1768], ["N", 0.1667, 0.3333, 0.1768], ["N", 0.3333, 0.6667, 0.1768], ["N", 0.3333, 0.1667, 0.1768], ["N", 0.5, 0.5, 0.1768], ["N", 0.6667, 0.8333, 0.1768], ["N", 0.5, 0.0, 0.1768], ["N", 0.6667, 0.3333, 0.1768], ["N", 0.8333, 0.6667, 0.1768], ["N", 0.8333, 0.1667, 0.1768], ["Ga", 0.0, 0.5, 0.2178], ["Ga", 0.1667, 0.8333, 0.2178], ["Ga", 0.0, 0.0, 0.2178], ["Ga", 0.1667, 0.3333, 0.2178], ["Ga", 0.3333, 0.6667, 0.2178], ["Ga", 0.3333, 0.1667, 0.2178], ["Ga", 0.5, 0.5, 0.2178], ["Ga", 0.6667, 0.8333, 0.2178], ["Ga", 0.5, 0.0, 0.2178], ["Ga", 0.6667, 0.3333, 0.2178], ["Ga", 0.8333, 0.6667, 0.2178], ["Ga", 0.8333, 0.1667, 0.2178], ["N", 0.1667, 0.6667, 0.2312], ["N", 0.3333, 1.0, 0.2312], ["N", 0.1667, 0.1667, 0.2312], ["N", 0.3333, 0.5, 0.2312], ["N", 0.5, 0.8333, 0.2312], ["N", 0.5, 0.3333, 0.2312], ["N", 0.6667, 0.6667, 0.2312], ["N", 0.8333, 1.0, 0.2312], ["N", 0.6667, 0.1667, 0.2312], ["N", 0.8333, 0.5, 0.2312], ["N", 0.0, 0.8333, 0.2312], ["N", 1.0, 0.3333, 0.2312], ["H", 0.3333, 1.0, 0.2526], ["H", 0.1667, 0.1667, 0.2526], ["H", 0.3333, 0.5, 0.2526], ["H", 0.5, 0.8333, 0.2526], ["H", 0.6667, 0.6667, 0.2526], ["H", 0.6667, 0.1667, 0.2526], ["H", 0.8333, 0.5, 0.2526], ["H", 0.0, 0.8333, 0.2526], ["H", 1.0, 0.3333, 0.2526], ["O", 0.22, 0.6135, 0.8825], ["Zr", 0.4992, 0.1563, 0.7457], ["O", 0.1617, 0.9871, 0.6708], ["N", 0.4621, 0.4209, 0.8045], ["O", 0.5429, 0.3699, 0.9191], ["Si", 0.9328, 0.5996, 0.9413], ["O", 0.3021, 0.2496, 0.8462], ["Si", 0.6707, 0.3408, 0.9252], ["N", 0.4245, 0.7327, 0.7096], ["O", 0.1856, 0.8201, 0.8727], ["Si", 0.5111, 0.524, 0.6569], ["O", 0.9672, 0.0731, 0.9066], ["O", 0.2124, 0.5047, 0.9734], ["N", 0.0875, 0.1829, 0.6644], ["Si", 0.5384, 0.0982, 0.8117], ["Si", 0.1728, 0.6085, 0.7609], ["Zr", 0.6089, 0.0421, 0.8791], ["N", 0.9912, 0.03, 0.9605], ["O", 0.769, 0.0203, 0.8732], ["Si", 0.5449, 0.6012, 0.8059], ["O", 0.0284, 0.1331, 0.8529], ["N", 0.7286, 0.9099, 0.7252], ["O", 0.8221, 0.3465, 0.6714], ["Zr", 0.173, 0.562, 0.9355], ["O", 0.6364, 0.1403, 0.8402], ["O", 0.6136, 0.4773, 0.6719], ["Si", 0.5298, 0.6741, 0.9447], ["Zr", 0.5331, 0.8109, 0.7419], ["Si", 0.4534, 0.4399, 0.9289], ["O", 0.31, 0.216, 0.6274], ["Zr", 0.6961, 0.8632, 0.6833], ["O", 0.09, 0.4007, 0.9113], ["O", 0.0633, 0.8432, 0.7465], ["O", 0.1911, 0.3992, 0.8575], ["Si", 0.2628, 0.6985, 0.7], ["O", 0.7439, 0.2954, 0.7336], ["O", 0.8859, 0.1924, 0.7627], ["O", 0.3134, 0.6535, 0.6254], ["O", 0.8403, 0.6482, 0.6258], ["O", 0.1624, 0.7782, 0.6292], ["O", 0.024, 0.4994, 0.6288], ["O", 0.9043, 0.5982, 0.6893], ["O", 0.0154, 0.9728, 0.6257], ["O", 0.3505, 0.4108, 0.6659], ["O", 0.1327, 0.2648, 0.8075], ["O", 0.1261, 0.6999, 0.78], ["Zr", 0.8734, 0.7376, 0.8356], ["Zr", 0.8257, 0.0138, 0.9396], ["Si", 0.3809, 0.7599, 0.8065], ["O", 0.2991, 0.3974, 0.7569], ["O", 0.12, 0.0999, 0.7548], ["O", 0.0736, 0.446, 0.7717], ["Zr", 0.7763, 0.3859, 0.8522], ["O", 0.6678, 0.3216, 0.6277], ["Si", 0.189, 0.0053, 0.7476], ["O", 0.9352, 0.7514, 0.7957], ["O", 0.2928, 0.1342, 0.9625], ["O", 0.34, 0.6974, 0.7737], ["O", 0.2561, 0.713, 0.8292], ["O", 0.6821, 0.669, 0.8245], ["O", 0.6636, 0.813, 0.9592], ["O", 0.4687, 0.6868, 0.8165], ["Si", 0.1037, 0.4427, 0.8779], ["Si", 0.1659, 0.2628, 0.8402], ["O", 0.5148, 0.601, 0.914], ["O", 0.427, 0.1493, 0.8182], ["Zr", 0.8424, 0.3508, 0.7741], ["O", 0.5248, 0.5225, 0.6238], ["O", 0.5494, 0.6104, 0.7704], ["O", 0.2903, 0.3309, 0.9244], ["O", 0.9593, 0.2908, 0.7041], ["Si", 0.1862, 0.8476, 0.9066], ["O", 0.4547, 0.1066, 0.6776], ["Zr", 0.1017, 0.2615, 0.7677], ["O", 0.1629, 0.3545, 0.6256], ["Zr", 0.9848, 0.3014, 0.6565], ["O", 0.4446, 0.8634, 0.8667], ["N", 0.4887, 0.5236, 0.9617], ["O", 0.4631, 0.9703, 0.965], ["Zr", 0.6277, 0.1534, 0.6536], ["N", 0.0944, 0.7024, 0.9268], ["O", 0.869, 0.5898, 0.8567], ["Si", 0.45, 0.4301, 0.7678], ["O", 0.2923, 0.0625, 0.7191], ["O", 0.5656, 0.683, 0.6665], ["O", 0.5363, 0.0075, 0.6265], ["O", 0.5634, 0.0154, 0.738], ["O", 0.9867, 0.5066, 0.9603], ["Zr", 0.1631, 0.1219, 0.9335], ["O", 0.3234, 0.0388, 0.7677], ["Si", 0.2803, 0.7538, 0.8622], ["Zr", 0.9294, 0.4703, 0.7112], ["O", 0.5091, 0.3432, 0.7517], ["O", 0.6091, 0.9602, 0.9203], ["O", 0.87, 0.6712, 0.9613], ["O", 0.8867, 0.9122, 0.6737], ["O", 0.6635, 0.2328, 0.9001], ["O", 0.4059, 0.7259, 0.9428], ["O", 0.1743, 0.6008, 0.672], ["O", 0.3519, 0.9062, 0.9153], ["Si", 0.2941, 0.9995, 0.6869], ["O", 0.6219, 0.1845, 0.7835], ["O", 0.8989, 0.8744, 0.8654], ["O", 0.2708, 0.8462, 0.6926], ["O", 0.8385, 0.1815, 0.6295], ["N", 0.1472, 0.6065, 0.7263], ["O", 0.4738, 0.93, 0.805], ["Si", 0.2379, 0.2859, 0.6458], ["O", 0.5827, 0.3659, 0.8495], ["O", 0.8164, 0.1508, 0.962], ["O", 0.8175, 0.4886, 0.9196], ["O", 0.8298, 0.3972, 0.8127], ["O", 0.706, 0.0556, 0.6809], ["O", 0.8942, 0.5523, 0.7549], ["Si", 0.9168, 0.0222, 0.8741], ["Zr", 0.7803, 0.1212, 0.7225], ["Si", 0.175, 0.6443, 0.6384], ["O", 0.9494, 0.388, 0.867], ["Si", 0.4614, 0.8994, 0.9365], ["O", 0.6645, 0.3045, 0.9583], ["Zr", 0.7867, 0.508, 0.6544], ["Si", 0.0362, 0.0111, 0.6585], ["O", 0.1533, 0.9704, 0.9104], ["Si", 0.448, 0.2995, 0.8294], ["Si", 0.9948, 0.7121, 0.7686]]}, "structure_after_r2scan": {"lattice_angstrom": [[9.567, 5.524, 0.0], [-9.567, 5.524, 0.0], [0.0, 0.0, 47.702]], "sites_fractional": [["Ga", 0.0023, 0.5008, 0.5885], ["Ga", 0.1663, 0.8292, 0.5911], ["Ga", 0.0034, 0.9983, 0.5891], ["Ga", 0.1668, 0.3368, 0.5867], ["Ga", 0.3336, 0.6643, 0.5873], ["Ga", 0.3295, 0.174, 0.5906], ["Ga", 0.5019, 0.5006, 0.5871], ["Ga", 0.667, 0.8327, 0.582], ["Ga", 0.5016, 0.0016, 0.589], ["Ga", 0.6662, 0.3335, 0.5884], ["Ga", 0.8378, 0.6681, 0.5883], ["Ga", 0.8326, 0.1696, 0.5895], ["N", 0.1669, 0.666, 0.574], ["N", 0.332, 0.0032, 0.5777], ["N", 0.1635, 0.1677, 0.5744], ["N", 0.3358, 0.5003, 0.5737], ["N", 0.5, 0.8338, 0.5745], ["N", 0.4997, 0.3322, 0.5748], ["N", 0.6711, 0.6687, 0.5738], ["N", 0.8351, 0.0024, 0.5761], ["N", 0.6678, 0.1674, 0.5746], ["N", 0.835, 0.4983, 0.5749], ["N", 0.0046, 0.8336, 0.5749], ["N", 0.9982, 0.3334, 0.5747], ["Ga", 0.1658, 0.6668, 0.5339], ["Ga", 0.3322, 0.0005, 0.5355], ["Ga", 0.1668, 0.1668, 0.5341], ["Ga", 0.3336, 0.5, 0.5335], ["Ga", 0.4984, 0.8336, 0.5332], ["Ga", 0.4997, 0.3322, 0.5342], ["Ga", 0.6677, 0.6656, 0.533], ["Ga", 0.8358, 0.0025, 0.5339], ["Ga", 0.6671, 0.1672, 0.5341], ["Ga", 0.8338, 0.4994, 0.5342], ["Ga", 0.0014, 0.8332, 0.5344], ["Ga", 0.9997, 0.3339, 0.534], ["N", 0.0, 0.5, 0.5203], ["N", 0.1667, 0.8333, 0.5203], ["N", 0.0, 0.0, 0.5203], ["N", 0.1667, 0.3333, 0.5203], ["N", 0.3333, 0.6667, 0.5203], ["N", 0.3333, 0.1667, 0.5203], ["N", 0.5, 0.5, 0.5203], ["N", 0.6667, 0.8333, 0.5203], ["N", 0.5, 0.0, 0.5203], ["N", 0.6667, 0.3333, 0.5203], ["N", 0.8333, 0.6667, 0.5203], ["N", 0.8333, 0.1667, 0.5203], ["Ga", 0.0, 0.5, 0.4793], ["Ga", 0.1667, 0.8333, 0.4793], ["Ga", 0.0, 0.0, 0.4793], ["Ga", 0.1667, 0.3333, 0.4793], ["Ga", 0.3333, 0.6667, 0.4793], ["Ga", 0.3333, 0.1667, 0.4793], ["Ga", 0.5, 0.5, 0.4793], ["Ga", 0.6667, 0.8333, 0.4793], ["Ga", 0.5, 0.0, 0.4793], ["Ga", 0.6667, 0.3333, 0.4793], ["Ga", 0.8333, 0.6667, 0.4793], ["Ga", 0.8333, 0.1667, 0.4793], ["N", 0.1667, 0.6667, 0.4659], ["N", 0.3333, 1.0, 0.4659], ["N", 0.1667, 0.1667, 0.4659], ["N", 0.3333, 0.5, 0.4659], ["N", 0.5, 0.8333, 0.4659], ["N", 0.5, 0.3333, 0.4659], ["N", 0.6667, 0.6667, 0.4659], ["N", 0.8333, 1.0, 0.4659], ["N", 0.6667, 0.1667, 0.4659], ["N", 0.8333, 0.5, 0.4659], ["N", 0.0, 0.8333, 0.4659], ["N", 1.0, 0.3333, 0.4659], ["Ga", 0.1667, 0.6667, 0.4248], ["Ga", 0.3333, 1.0, 0.4248], ["Ga", 0.1667, 0.1667, 0.4248], ["Ga", 0.3333, 0.5, 0.4248], ["Ga", 0.5, 0.8333, 0.4248], ["Ga", 0.5, 0.3333, 0.4248], ["Ga", 0.6667, 0.6667, 0.4248], ["Ga", 0.8333, 1.0, 0.4248], ["Ga", 0.6667, 0.1667, 0.4248], ["Ga", 0.8333, 0.5, 0.4248], ["Ga", 0.0, 0.8333, 0.4248], ["Ga", 1.0, 0.3333, 0.4248], ["N", 0.0, 0.5, 0.4114], ["N", 0.1667, 0.8333, 0.4114], ["N", 0.0, 0.0, 0.4114], ["N", 0.1667, 0.3333, 0.4114], ["N", 0.3333, 0.6667, 0.4114], ["N", 0.3333, 0.1667, 0.4114], ["N", 0.5, 0.5, 0.4114], ["N", 0.6667, 0.8333, 0.4114], ["N", 0.5, 0.0, 0.4114], ["N", 0.6667, 0.3333, 0.4114], ["N", 0.8333, 0.6667, 0.4114], ["N", 0.8333, 0.1667, 0.4114], ["Ga", 0.0, 0.5, 0.3704], ["Ga", 0.1667, 0.8333, 0.3704], ["Ga", 0.0, 0.0, 0.3704], ["Ga", 0.1667, 0.3333, 0.3704], ["Ga", 0.3333, 0.6667, 0.3704], ["Ga", 0.3333, 0.1667, 0.3704], ["Ga", 0.5, 0.5, 0.3704], ["Ga", 0.6667, 0.8333, 0.3704], ["Ga", 0.5, 0.0, 0.3704], ["Ga", 0.6667, 0.3333, 0.3704], ["Ga", 0.8333, 0.6667, 0.3704], ["Ga", 0.8333, 0.1667, 0.3704], ["N", 0.1667, 0.6667, 0.357], ["N", 0.3333, 1.0, 0.357], ["N", 0.1667, 0.1667, 0.357], ["N", 0.3333, 0.5, 0.357], ["N", 0.5, 0.8333, 0.357], ["N", 0.5, 0.3333, 0.357], ["N", 0.6667, 0.6667, 0.357], ["N", 0.8333, 1.0, 0.357], ["N", 0.6667, 0.1667, 0.357], ["N", 0.8333, 0.5, 0.357], ["N", 0.0, 0.8333, 0.357], ["N", 1.0, 0.3333, 0.357], ["H", 0.3333, 1.0, 0.3356], ["H", 0.1667, 0.1667, 0.3356], ["H", 0.3333, 0.5, 0.3356], ["H", 0.5, 0.8333, 0.3356], ["H", 0.6667, 0.6667, 0.3356], ["H", 0.6667, 0.1667, 0.3356], ["H", 0.8333, 0.5, 0.3356], ["H", 0.0, 0.8333, 0.3356], ["H", 1.0, 0.3333, 0.3356], ["Ga", 0.9955, 0.4963, 0.9988], ["Ga", 0.1667, 0.8365, 0.0063], ["Ga", 0.0006, 0.0082, 0.9982], ["Ga", 0.1717, 0.3488, 0.0013], ["Ga", 0.3222, 0.6473, 0.0013], ["Ga", 0.3299, 0.1663, 0.9992], ["Ga", 0.5012, 0.4979, 0.9997], ["Ga", 0.6663, 0.8283, 0.0007], ["Ga", 0.4982, 0.9958, 0.001], ["Ga", 0.6639, 0.3275, 0.997], ["Ga", 0.8367, 0.6659, 0.9989], ["Ga", 0.8292, 0.1646, 0.9997], ["N", 0.163, 0.6657, 0.013], ["N", 0.3339, 0.0013, 0.0143], ["N", 0.1664, 0.175, 0.0131], ["N", 0.3407, 0.4983, 0.0169], ["N", 0.4936, 0.8222, 0.0122], ["N", 0.5005, 0.3305, 0.0122], ["N", 0.6712, 0.6654, 0.0131], ["N", 0.8281, 0.9971, 0.0135], ["N", 0.6633, 0.164, 0.0134], ["N", 0.83, 0.4959, 0.0125], ["N", 0.0, 0.8382, 0.0131], ["N", 0.9967, 0.3328, 0.013], ["Ga", 0.1659, 0.6652, 0.055], ["Ga", 0.3349, 0.0021, 0.0552], ["Ga", 0.1667, 0.1681, 0.0539], ["Ga", 0.3346, 0.4992, 0.0561], ["Ga", 0.4995, 0.8316, 0.054], ["Ga", 0.5007, 0.3332, 0.0534], ["Ga", 0.6671, 0.6661, 0.0541], ["Ga", 0.8328, 0.9999, 0.0542], ["Ga", 0.6669, 0.1677, 0.054], ["Ga", 0.832, 0.4987, 0.0535], ["Ga", 0.9979, 0.8341, 0.0546], ["Ga", 0.9993, 0.3328, 0.0542], ["N", 0.0, 0.5, 0.0679], ["N", 0.1667, 0.8333, 0.0679], ["N", 0.0, 0.0, 0.0679], ["N", 0.1667, 0.3333, 0.0679], ["N", 0.3333, 0.6667, 0.0679], ["N", 0.3333, 0.1667, 0.0679], ["N", 0.5, 0.5, 0.0679], ["N", 0.6667, 0.8333, 0.0679], ["N", 0.5, 0.0, 0.0679], ["N", 0.6667, 0.3333, 0.0679], ["N", 0.8333, 0.6667, 0.0679], ["N", 0.8333, 0.1667, 0.0679], ["Ga", 0.0, 0.5, 0.1089], ["Ga", 0.1667, 0.8333, 0.1089], ["Ga", 0.0, 0.0, 0.1089], ["Ga", 0.1667, 0.3333, 0.1089], ["Ga", 0.3333, 0.6667, 0.1089], ["Ga", 0.3333, 0.1667, 0.1089], ["Ga", 0.5, 0.5, 0.1089], ["Ga", 0.6667, 0.8333, 0.1089], ["Ga", 0.5, 0.0, 0.1089], ["Ga", 0.6667, 0.3333, 0.1089], ["Ga", 0.8333, 0.6667, 0.1089], ["Ga", 0.8333, 0.1667, 0.1089], ["N", 0.1667, 0.6667, 0.1223], ["N", 0.3333, 1.0, 0.1223], ["N", 0.1667, 0.1667, 0.1223], ["N", 0.3333, 0.5, 0.1223], ["N", 0.5, 0.8333, 0.1223], ["N", 0.5, 0.3333, 0.1223], ["N", 0.6667, 0.6667, 0.1223], ["N", 0.8333, 1.0, 0.1223], ["N", 0.6667, 0.1667, 0.1223], ["N", 0.8333, 0.5, 0.1223], ["N", 0.0, 0.8333, 0.1223], ["N", 1.0, 0.3333, 0.1223], ["Ga", 0.1667, 0.6667, 0.1633], ["Ga", 0.3333, 1.0, 0.1633], ["Ga", 0.1667, 0.1667, 0.1633], ["Ga", 0.3333, 0.5, 0.1633], ["Ga", 0.5, 0.8333, 0.1633], ["Ga", 0.5, 0.3333, 0.1633], ["Ga", 0.6667, 0.6667, 0.1633], ["Ga", 0.8333, 1.0, 0.1633], ["Ga", 0.6667, 0.1667, 0.1633], ["Ga", 0.8333, 0.5, 0.1633], ["Ga", 0.0, 0.8333, 0.1633], ["Ga", 1.0, 0.3333, 0.1633], ["N", 0.0, 0.5, 0.1768], ["N", 0.1667, 0.8333, 0.1768], ["N", 0.0, 0.0, 0.1768], ["N", 0.1667, 0.3333, 0.1768], ["N", 0.3333, 0.6667, 0.1768], ["N", 0.3333, 0.1667, 0.1768], ["N", 0.5, 0.5, 0.1768], ["N", 0.6667, 0.8333, 0.1768], ["N", 0.5, 0.0, 0.1768], ["N", 0.6667, 0.3333, 0.1768], ["N", 0.8333, 0.6667, 0.1768], ["N", 0.8333, 0.1667, 0.1768], ["Ga", 0.0, 0.5, 0.2178], ["Ga", 0.1667, 0.8333, 0.2178], ["Ga", 0.0, 0.0, 0.2178], ["Ga", 0.1667, 0.3333, 0.2178], ["Ga", 0.3333, 0.6667, 0.2178], ["Ga", 0.3333, 0.1667, 0.2178], ["Ga", 0.5, 0.5, 0.2178], ["Ga", 0.6667, 0.8333, 0.2178], ["Ga", 0.5, 0.0, 0.2178], ["Ga", 0.6667, 0.3333, 0.2178], ["Ga", 0.8333, 0.6667, 0.2178], ["Ga", 0.8333, 0.1667, 0.2178], ["N", 0.1667, 0.6667, 0.2312], ["N", 0.3333, 1.0, 0.2312], ["N", 0.1667, 0.1667, 0.2312], ["N", 0.3333, 0.5, 0.2312], ["N", 0.5, 0.8333, 0.2312], ["N", 0.5, 0.3333, 0.2312], ["N", 0.6667, 0.6667, 0.2312], ["N", 0.8333, 1.0, 0.2312], ["N", 0.6667, 0.1667, 0.2312], ["N", 0.8333, 0.5, 0.2312], ["N", 0.0, 0.8333, 0.2312], ["N", 1.0, 0.3333, 0.2312], ["H", 0.3333, 1.0, 0.2526], ["H", 0.1667, 0.1667, 0.2526], ["H", 0.3333, 0.5, 0.2526], ["H", 0.5, 0.8333, 0.2526], ["H", 0.6667, 0.6667, 0.2526], ["H", 0.6667, 0.1667, 0.2526], ["H", 0.8333, 0.5, 0.2526], ["H", 0.0, 0.8333, 0.2526], ["H", 1.0, 0.3333, 0.2526], ["O", 0.234, 0.637, 0.8812], ["Zr", 0.5094, 0.1842, 0.7448], ["O", 0.1606, 0.9926, 0.6703], ["N", 0.4734, 0.448, 0.8043], ["O", 0.54, 0.3711, 0.9189], ["Si", 0.9329, 0.6007, 0.9409], ["O", 0.3152, 0.2776, 0.8464], ["Si", 0.669, 0.3449, 0.926], ["N", 0.4489, 0.7643, 0.7075], ["O", 0.1895, 0.8361, 0.8723], ["Si", 0.5144, 0.5311, 0.6567], ["O", 0.9667, 0.078, 0.9071], ["O", 0.2139, 0.5038, 0.9724], ["N", 0.0884, 0.1888, 0.6641], ["Si", 0.5498, 0.1254, 0.8109], ["Si", 0.1852, 0.6302, 0.7607], ["Zr", 0.6215, 0.0638, 0.8779], ["N", 0.9878, 0.0299, 0.9603], ["O", 0.7811, 0.0416, 0.8713], ["Si", 0.5569, 0.6286, 0.8054], ["O", 0.0485, 0.1801, 0.8571], ["N", 0.7352, 0.931, 0.7263], ["O", 0.8255, 0.3538, 0.6706], ["Zr", 0.1746, 0.5638, 0.9347], ["O", 0.6488, 0.1664, 0.8392], ["O", 0.617, 0.4857, 0.6724], ["Si", 0.5299, 0.6762, 0.9446], ["Zr", 0.5413, 0.8394, 0.7422], ["Si", 0.4518, 0.4417, 0.929], ["O", 0.3097, 0.22, 0.6269], ["Zr", 0.6894, 0.869, 0.6846], ["O", 0.1047, 0.4159, 0.9074], ["O", 0.0779, 0.8669, 0.7436], ["O", 0.2066, 0.4389, 0.8515], ["Si", 0.2805, 0.7203, 0.6996], ["O", 0.758, 0.3205, 0.7327], ["O", 0.896, 0.216, 0.7617], ["O", 0.3206, 0.6605, 0.6249], ["O", 0.8428, 0.6508, 0.6253], ["O", 0.1702, 0.7859, 0.6284], ["O", 0.0336, 0.5073, 0.6288], ["O", 0.9205, 0.6117, 0.6868], ["O", 0.0072, 0.9768, 0.6261], ["O", 0.3531, 0.4176, 0.6654], ["O", 0.1371, 0.268, 0.8066], ["O", 0.1383, 0.7256, 0.7784], ["Zr", 0.8914, 0.768, 0.8325], ["Zr", 0.8232, 0.0168, 0.9391], ["Si", 0.3931, 0.7867, 0.8062], ["O", 0.3087, 0.4221, 0.7567], ["O", 0.128, 0.1232, 0.7519], ["O", 0.0841, 0.4688, 0.7718], ["Zr", 0.7911, 0.4188, 0.8496], ["O", 0.6704, 0.328, 0.6271], ["Si", 0.1999, 0.0304, 0.7456], ["O", 0.9434, 0.7759, 0.7921], ["O", 0.2932, 0.1372, 0.9625], ["O", 0.3514, 0.7206, 0.7737], ["O", 0.2655, 0.7375, 0.8283], ["O", 0.6982, 0.6977, 0.8228], ["O", 0.6646, 0.8156, 0.9588], ["O", 0.4856, 0.7189, 0.8162], ["Si", 0.1182, 0.4689, 0.8746], ["Si", 0.1799, 0.2908, 0.8392], ["O", 0.513, 0.6025, 0.914], ["O", 0.4394, 0.1783, 0.8171], ["Zr", 0.8538, 0.375, 0.7726], ["O", 0.5291, 0.5232, 0.6236], ["O", 0.5585, 0.6358, 0.77], ["O", 0.2881, 0.3347, 0.9248], ["O", 0.9708, 0.3086, 0.7035], ["Si", 0.1853, 0.8501, 0.9066], ["O", 0.4567, 0.1198, 0.6748], ["Zr", 0.1111, 0.2823, 0.7667], ["O", 0.165, 0.3588, 0.6253], ["Zr", 0.9879, 0.308, 0.6558], ["O", 0.4523, 0.8911, 0.8653], ["N", 0.4912, 0.5266, 0.9617], ["O", 0.4766, 0.979, 0.9639], ["Zr", 0.6322, 0.1608, 0.6528], ["N", 0.0923, 0.7012, 0.9257], ["O", 0.8834, 0.6212, 0.8547], ["Si", 0.4603, 0.4563, 0.7677], ["O", 0.3029, 0.0871, 0.7171], ["O", 0.5707, 0.6921, 0.6647], ["O", 0.5403, 0.0132, 0.6261], ["O", 0.5723, 0.0427, 0.7364], ["O", 0.988, 0.5074, 0.9596], ["Zr", 0.1621, 0.1242, 0.9338], ["O", 0.333, 0.0663, 0.7661], ["Si", 0.2894, 0.7772, 0.8613], ["Zr", 0.948, 0.4909, 0.7101], ["O", 0.5219, 0.372, 0.7512], ["O", 0.6104, 0.9588, 0.9183], ["O", 0.871, 0.6722, 0.9613], ["O", 0.8823, 0.919, 0.6744], ["O", 0.6616, 0.2333, 0.9022], ["O", 0.4075, 0.7294, 0.9428], ["O", 0.1891, 0.6196, 0.6721], ["O", 0.3493, 0.9054, 0.9158], ["Si", 0.2988, 0.0146, 0.6858], ["O", 0.6329, 0.2088, 0.7825], ["O", 0.9246, 0.9119, 0.8611], ["O", 0.2819, 0.8651, 0.6928], ["O", 0.842, 0.1911, 0.6285], ["N", 0.1662, 0.6261, 0.7259], ["O", 0.4825, 0.9568, 0.8039], ["Si", 0.2397, 0.2905, 0.6457], ["O", 0.5956, 0.3931, 0.8492], ["O", 0.8158, 0.1548, 0.9616], ["O", 0.8153, 0.4914, 0.9193], ["O", 0.8371, 0.4322, 0.8103], ["O", 0.7146, 0.0682, 0.6804], ["O", 0.911, 0.5763, 0.7521], ["Si", 0.9309, 0.0492, 0.8735], ["Zr", 0.789, 0.1409, 0.7218], ["Si", 0.184, 0.6537, 0.6384], ["O", 0.963, 0.4183, 0.8647], ["Si", 0.4657, 0.9029, 0.9354], ["O", 0.664, 0.3124, 0.959], ["Zr", 0.7874, 0.513, 0.6542], ["Si", 0.032, 0.0154, 0.659], ["O", 0.1494, 0.9703, 0.9116], ["Si", 0.4603, 0.3272, 0.8293], ["Si", 0.008, 0.7363, 0.7658]]}, "definitions": "The barrier for holes is the channel's valence edge less the insulator's, and that for electrons is the insulator's conduction edge less the channel's. By our own rule, the glass's valence edge passes over one filled level for every 20 anions, which in oxides usually puts it 0.2 to 0.7 eV under the highest, and with nitrogen can put it further. Its conduction edge passes over up to as many empty levels that are spread over fewer than ten atoms.", "run_times": ["r²SCAN and HSE06 on the channel's crystal (4 atoms): 11 s on 16 vCPUs (Intel Xeon).", "melt, quench and vibrations of the glass with PET-MAD, 6 runs (110 atoms): 1,999 to 2,077 s each on 4 vCPUs (AMD EPYC).", "r²SCAN relaxation of the glass in the DFT code, 6 runs (110 atoms): 209 to 580 s each on 16 vCPUs (Intel Xeon).", "levels of the glass in the DFT code, once with HSE06 and twice with dielectric-dependent PBE0, 6 runs (110 atoms): 206 to 447 s each on 16 vCPUs (AMD EPYC, Intel Xeon).", "melt and quench of the insulator on the channel with PET-MAD, 10 runs (293 atoms): 727 to 2,037 s each on 16 vCPUs (AMD EPYC, Intel Xeon).", "r²SCAN relaxation of the stack in the DFT code, 10 runs (383 atoms): 413 to 1,326 s each on 16 vCPUs (AMD EPYC, Intel Xeon)."]}